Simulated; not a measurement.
{"material": "amorphous SiO₂/largely crystalline HfO₂ with an oxide layer of Tl, at 10.9×10¹⁴ cations/cm²", "family": "thinner and thicker dipole layers between amorphous silica and largely crystalline hafnia", "design": {"dopant": "Tl", "codopant": null, "share": 50, "cations": 12}, "added_cations_1e14_per_cm2": {"Tl": 10.88}, "method": "Learned potentials made this structure. NEP89 quenched the two films, and PET-MAD relaxed them, and then, with every mass set to 25 u, melted the middle of the stack at 5000 K, held it at 3200 K for 4.5 ps, cooled it to 1400 K in 9 ps and then to 100 K, and relaxed it. r²SCAN at 500 eV (PAW, Γ point, dipole correction) then relaxed it for up to 12 steps, towards 0.12 eV/Å. Atoms tagged 0 stayed where the potentials put them, and those tagged 2 moved as one body. The undoped stacks' and crystalline oxides' values were calculated beforehand in the DFT code, with the same PAW files. A threshold shift is the vacuum step of a blank, which is the same stack with a layer of HfO₂, less this stack's. The blank's layer has as many cations as this one. What HSE06 adds to the blank is taken from a blank with eight. No cell was tested for whether bonds still join the silica to the hafnia.", "check_against_measurements": "At this dose the method failed its check. With La, Al and Y, mean shifts from the blank were 0.37 V off, where predicting no shift gives 0.29, though the three came out in the measured order. From the stack with no layer, which wasn't the check's zero, they were 0.20 V off. The measured values were interpolated or scaled from other doses, and the other elements and quantities are unchecked at this one. No measured shift was compared for Tl.", "limits": "There is no silicon channel, gate metal or fixed charge, and the layer was put at the interface by hand. The potentials have no explicit long-range electrostatics. PET-MAD's energies favour large dipoles more than r²SCAN's do, so it probably exaggerates differences between layers. The slab's free faces can set its gap. The melt's height is fixed by an assumed volume for each oxide, which the added thickness mostly repeats.", "note": "This is one small glass. Its step scatters from glass to glass by 0.6 to 1.2 V, depending on the layer, so only the mean of many is a prediction. A state's shares are as the DFT code divides it among the atoms, and another division would give other shares.", "zero_of_the_shifts": "The blank only adds HfO₂ to HfO₂, which should shift nothing, yet its vacuum step lies 0.41 ± 0.05 V from that of the stack with no layer, for an unknown cause. So the zero of these shifts is unsure by about that much, and those from the blank were mostly more negative than the measured ones.", "threshold_shift_of_all_cells_V": {"mean": -1.462, "standard_error": 0.076, "cells": 119, "mean_from_the_stack_with_no_layer": -1.042}, "r2SCAN": {"vacuum_step_hafnia_less_silica_eV": 0.18, "slab_gap_eV": 3.09, "highest_filled_state_shares": {"Si": 0.01, "O": 0.55, "Hf": 0.03, "Tl": 0.42}, "lowest_empty_state_shares": {"Si": 0.01, "O": 0.28, "Hf": 0.04, "Tl": 0.68}, "threshold_shift_V": -1.804, "largest_force_left_eV_per_angstrom": 0.099, "dopants": {"Tl": {"effective_coordination_number": 3.46, "oxygen_bond_angstrom": 2.592, "share_of_its_oxygens_on_Si": 0.61, "share_of_its_oxygens_on_Hf": 0.39}}, "Si_O_Si_bridges": 45, "oxygens_on_one_Si": 6, "O_O_bonds": 0}, "structure_from_the_learned_potentials": {"cell_angstrom": [10.5, 10.5, 30.0], "elements": "Si Si O O O O Si Si O Si Si Si O O Si O O O O O Si Si Si O Si Si O O Si Si O Si O O O O O Si Si O O O O O O O O O O O Si O Si O O O Si O O O Si O O O O O O O O Si Si O O O O O Hf Hf Hf O O O Hf O O O O O Hf O Hf O Hf O O O O Hf O O Hf O Hf Hf Hf O O Hf Hf O Hf O O O O O Hf O O O O O Hf Hf Hf O Hf O Hf O O O O O O Hf O O O O O Hf O Hf O Tl O Tl Tl O O Tl Tl Tl Tl Tl Tl O O Tl Tl Tl", "tags": "111011101000100000101010100111110001000011100110010010100101111001100101112111111212122221212121122212221112112222121112212121122211112222221121111111111111111111", "positions_angstrom": [[0.09, 0.18, 10.884], [8.216, 0.913, 9.004], [2.099, 5.732, 9.338], [2.651, 1.291, 7.007], [10.405, 9.522, 12.003], [9.232, 9.806, 14.449], [4.839, 9.347, 11.656], [8.625, 1.405, 5.898], [10.327, 7.477, 13.809], [2.862, 2.906, 6.938], [1.826, 6.92, 8.29], [10.411, 3.842, 5.848], [4.348, 10.208, 12.956], [6.499, 3.457, 7.171], [7.624, 4.631, 7.215], [4.256, 3.054, 6.016], [7.015, 5.874, 6.391], [8.949, 10.359, 5.475], [5.733, 10.389, 10.836], [7.37, 8.236, 5.349], [6.686, 1.129, 11.377], [3.783, 0.12, 7.045], [2.288, 4.157, 9.629], [3.461, 9.398, 6.014], [9.555, 8.78, 13.253], [7.291, 8.768, 8.556], [8.755, 1.414, 7.541], [5.684, 7.957, 11.921], [0.059, 3.214, 11.188], [8.655, 5.328, 10.222], [10.445, 1.649, 11.584], [2.64, 3.605, 12.527], [2.096, 7.242, 5.144], [6.136, 8.044, 7.666], [7.091, 1.838, 5.412], [0.99, 3.838, 12.383], [9.135, 4.276, 6.761], [0.604, 6.722, 5.632], [6.324, 7.329, 6.202], [3.176, 3.6, 8.396], [2.982, 2.007, 12.671], [4.664, 1.623, 14.715], [7.419, 1.881, 10.072], [7.843, 4.937, 8.779], [9.776, 2.42, 5.266], [7.444, 8.075, 9.964], [1.642, 8.326, 9.061], [1.421, 3.504, 6.431], [3.222, 7.095, 7.467], [9.858, 6.317, 10.127], [3.409, 7.758, 5.989], [8.639, 8.682, 7.596], [7.218, 7.55, 11.47], [4.869, 7.239, 5.48], [3.53, 8.875, 10.818], [10.0, 7.893, 5.367], [8.78, 8.806, 5.948], [1.59, 0.09, 10.211], [7.026, 10.352, 8.803], [7.412, 5.924, 11.232], [4.42, 1.37, 13.156], [8.181, 8.165, 12.569], [0.89, 3.367, 9.781], [5.224, 0.85, 6.82], [3.758, 9.966, 8.506], [3.276, 4.472, 13.677], [3.153, 4.037, 10.992], [0.204, 5.249, 5.011], [0.657, 6.54, 7.249], [2.635, 9.498, 9.618], [5.748, 2.313, 6.299], [9.494, 0.186, 9.697], [0.971, 7.78, 19.357], [2.9, 9.66, 17.455], [7.956, 2.51, 24.984], [10.329, 4.294, 15.865], [7.558, 6.22, 19.486], [4.926, 4.342, 20.698], [7.337, 9.614, 19.237], [6.649, 4.308, 19.44], [3.53, 7.67, 19.231], [2.706, 6.014, 24.977], [10.258, 7.598, 20.894], [10.397, 2.512, 24.926], [1.06, 2.475, 21.353], [7.958, 6.008, 24.979], [2.699, 9.513, 24.981], [10.351, 7.765, 22.97], [9.102, 7.761, 24.556], [9.01, 2.546, 21.26], [6.515, 9.509, 23.456], [1.041, 0.58, 19.198], [9.103, 0.758, 24.558], [1.508, 6.001, 17.545], [7.628, 4.256, 23.167], [8.755, 0.579, 19.682], [8.61, 8.186, 19.959], [3.849, 0.76, 24.556], [5.101, 0.759, 22.972], [7.631, 0.757, 23.17], [2.353, 5.968, 19.474], [5.102, 7.758, 22.97], [3.849, 7.762, 24.553], [3.852, 4.261, 24.558], [10.421, 0.874, 20.848], [6.22, 9.507, 21.258], [1.059, 5.958, 21.291], [1.266, 6.014, 23.45], [7.652, 2.471, 19.811], [6.295, 6.157, 21.249], [6.516, 6.008, 23.455], [7.63, 7.761, 23.168], [5.101, 4.26, 22.973], [10.353, 0.76, 22.971], [0.709, 9.496, 21.319], [10.398, 6.013, 24.923], [4.887, 7.757, 20.802], [6.213, 0.94, 19.287], [3.88, 4.729, 18.986], [2.379, 7.765, 23.162], [2.381, 0.764, 23.165], [3.679, 9.803, 20.61], [6.515, 2.506, 23.456], [10.308, 4.904, 17.659], [1.263, 9.514, 23.451], [6.308, 2.533, 21.371], [4.947, 0.86, 20.889], [10.394, 9.514, 24.926], [1.266, 2.513, 23.453], [2.704, 2.513, 24.982], [3.915, 2.511, 20.509], [8.717, 6.127, 17.83], [6.181, 7.772, 19.153], [9.104, 5.774, 20.693], [5.14, 9.509, 24.924], [9.103, 4.258, 24.554], [5.146, 2.509, 24.93], [5.148, 6.013, 24.929], [7.951, 9.51, 24.989], [2.38, 4.263, 23.167], [1.077, 4.28, 19.291], [10.317, 4.085, 20.842], [10.352, 4.259, 22.968], [2.214, 9.404, 19.25], [5.56, 2.052, 12.165], [2.864, 2.647, 18.303], [9.227, 3.447, 18.859], [4.925, 3.928, 15.37], [5.246, 5.453, 9.691], [7.761, 0.578, 12.388], [9.127, 3.936, 11.019], [4.449, 7.837, 16.98], [8.947, 1.682, 13.98], [2.375, 0.516, 15.596], [1.93, 6.275, 15.083], [8.83, 5.272, 14.308], [1.17, 6.859, 11.746], [3.769, 6.018, 21.133], [7.741, 9.62, 17.363], [9.879, 8.371, 16.721], [9.887, 1.235, 17.271], [6.747, 9.695, 15.081]]}, "structure_after_r2SCAN": {"cell_angstrom": [10.5, 10.5, 30.0], "elements": "Si Si O O O O Si Si O Si Si Si O O Si O O O O O Si Si Si O Si Si O O Si Si O Si O O O O O Si Si O O O O O O O O O O O Si O Si O O O Si O O O Si O O O O O O O O Si Si O O O O O Hf Hf Hf O O O Hf O O O O O Hf O Hf O Hf O O O O Hf O O Hf O Hf Hf Hf O O Hf Hf O Hf O O O O O Hf O O O O O Hf Hf Hf O Hf O Hf O O O O O O Hf O O O O O Hf O Hf O Tl O Tl Tl O O Tl Tl Tl Tl Tl Tl O O Tl Tl Tl", "tags": "111011101000100000101010100111110001000011100110010010100101111001100101112111111212122221212121122212221112112222121112212121122211112222221121111111111111111111", "positions_angstrom": [[0.123, 0.222, 10.856], [8.214, 0.918, 9.01], [2.103, 5.733, 9.329], [2.651, 1.291, 7.007], [10.436, 9.568, 11.964], [9.296, 9.946, 14.406], [4.912, 9.378, 11.718], [8.625, 1.405, 5.898], [10.384, 7.599, 13.788], [2.862, 2.906, 6.938], [1.826, 6.92, 8.29], [10.411, 3.842, 5.848], [4.366, 10.267, 12.972], [6.499, 3.457, 7.171], [7.624, 4.631, 7.215], [4.256, 3.054, 6.016], [7.015, 5.874, 6.391], [8.949, 10.359, 5.475], [5.938, 10.351, 10.969], [7.37, 8.236, 5.349], [6.735, 1.227, 11.436], [3.783, 0.12, 7.045], [2.29, 4.161, 9.618], [3.461, 9.398, 6.014], [9.586, 8.892, 13.246], [7.291, 8.768, 8.556], [8.755, 1.414, 7.541], [5.708, 7.95, 11.966], [0.067, 3.253, 11.167], [8.657, 5.347, 10.217], [10.488, 1.686, 11.553], [2.65, 3.648, 12.502], [2.096, 7.242, 5.144], [6.136, 8.044, 7.666], [7.091, 1.838, 5.412], [1.003, 3.894, 12.346], [9.135, 4.276, 6.761], [0.604, 6.722, 5.632], [6.324, 7.329, 6.202], [3.176, 3.6, 8.396], [2.946, 2.042, 12.668], [4.714, 1.803, 14.652], [7.43, 1.896, 10.064], [7.843, 4.937, 8.779], [9.776, 2.42, 5.266], [7.428, 8.064, 9.959], [1.683, 8.318, 9.088], [1.421, 3.504, 6.431], [3.222, 7.095, 7.467], [9.862, 6.334, 10.095], [3.409, 7.758, 5.989], [8.639, 8.682, 7.596], [7.249, 7.582, 11.492], [4.869, 7.239, 5.48], [3.616, 8.938, 10.827], [10.0, 7.893, 5.367], [8.78, 8.806, 5.948], [1.62, 0.108, 10.185], [7.026, 10.352, 8.803], [7.448, 5.954, 11.258], [4.407, 1.427, 13.132], [8.22, 8.268, 12.538], [0.885, 3.39, 9.753], [5.224, 0.85, 6.82], [3.758, 9.966, 8.506], [3.312, 4.543, 13.609], [3.172, 4.039, 10.963], [0.204, 5.249, 5.011], [0.657, 6.54, 7.249], [2.67, 9.501, 9.64], [5.748, 2.313, 6.299], [9.507, 0.205, 9.686], [1.268, 9.284, 19.461], [2.948, 11.064, 17.525], [8.286, 4.078, 25.088], [10.737, 5.429, 16.155], [7.885, 7.778, 19.585], [5.279, 5.897, 20.807], [7.648, 11.159, 19.323], [6.989, 5.862, 19.548], [3.824, 9.233, 19.36], [3.036, 7.583, 25.082], [10.562, 9.144, 21.009], [10.728, 4.081, 25.031], [1.38, 4.047, 21.453], [8.288, 7.577, 25.083], [3.029, 11.082, 25.086], [10.681, 9.334, 23.074], [9.432, 9.33, 24.661], [9.328, 4.102, 21.387], [6.846, 11.078, 23.561], [1.359, 2.161, 19.3], [9.433, 2.327, 24.663], [1.841, 7.522, 17.579], [7.959, 5.825, 23.271], [9.066, 2.119, 19.812], [8.938, 9.74, 20.047], [4.18, 2.329, 24.661], [5.432, 2.328, 23.076], [7.961, 2.326, 23.275], [2.698, 7.527, 19.661], [5.432, 9.327, 23.074], [4.18, 9.331, 24.658], [4.182, 5.83, 24.663], [10.748, 2.44, 20.948], [6.546, 11.069, 21.35], [1.389, 7.522, 21.416], [1.596, 7.583, 23.555], [7.983, 4.013, 19.934], [6.628, 7.716, 21.345], [6.846, 7.577, 23.56], [7.96, 9.33, 23.273], [5.432, 5.829, 23.078], [10.683, 2.329, 23.075], [1.054, 11.051, 21.394], [10.729, 7.582, 25.028], [5.229, 9.329, 20.888], [6.542, 2.495, 19.38], [4.21, 6.293, 19.111], [2.71, 9.334, 23.267], [2.711, 2.333, 23.27], [4.015, 11.383, 20.674], [6.845, 4.075, 23.561], [10.658, 6.409, 17.815], [1.593, 11.083, 23.556], [6.639, 4.097, 21.473], [5.277, 2.421, 20.991], [10.724, 11.083, 25.03], [1.596, 4.082, 23.558], [3.035, 4.082, 25.087], [4.25, 4.072, 20.605], [9.054, 7.631, 17.906], [6.514, 9.312, 19.26], [9.433, 7.341, 20.798], [5.471, 11.078, 25.028], [9.433, 5.827, 24.658], [5.477, 4.078, 25.035], [5.478, 7.582, 25.034], [8.281, 11.079, 25.094], [2.711, 5.832, 23.271], [1.414, 5.864, 19.413], [10.633, 5.64, 20.968], [10.682, 5.828, 23.073], [2.476, 10.941, 19.403], [5.481, 2.098, 12.064], [3.246, 4.232, 18.385], [9.572, 5.012, 19.024], [5.31, 4.182, 14.91], [5.205, 5.616, 9.772], [7.812, 0.908, 12.528], [9.129, 3.954, 11.0], [4.004, 9.022, 16.861], [9.213, 1.831, 14.058], [2.43, 2.007, 15.813], [2.168, 6.681, 15.069], [8.994, 5.732, 14.578], [1.164, 6.888, 11.757], [4.099, 7.573, 21.257], [8.056, 11.106, 17.442], [10.254, 9.806, 16.899], [10.145, 2.834, 17.366], [6.857, 10.271, 15.486]]}, "run_times": ["melt and quench of 2 cells with the learned potential PET-MAD, 64 runs (162 atoms): 2,665 to 5,609 s each on 4 vCPUs (AMD EPYC, Intel Xeon).", "r²SCAN relaxation, 119 runs (162 atoms): 107 to 829 s each on 16 vCPUs (AMD EPYC, Intel Xeon).", "HSE06 single point, 4 runs (162 atoms): 426 to 900 s each on 16 vCPUs (AMD EPYC, Intel Xeon)."]}